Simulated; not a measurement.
{"formula": "ZrSnS3", "space_group": "Pnma", "property": "point defect", "of": {"defect": "N on S's site", "site": ["S", "4c", 0.0113, 0.25, 0.8921]}, "method": {"name": "HSE06 supercell at one k-point, with the atoms held where r²SCAN+rVV10 left them after a search in PBEsol, and corrected for its size", "program": "VASP 6.6.1, with our DFT code for the band gap and the permittivities, and pydefect 0.10.1 for the correction"}, "notes": ["Only the nearest neighbours are listed, so longer bonds may be left out.", "A shallow level's depth isn't the hybrid's own, since the model takes its mass and permittivity from the study in r²SCAN.", "The remaining notes are on the crystal's structure and ground state.", "The gap in r²SCAN+rVV10 is typically 20 to 30% too narrow, by our tests."], "caution": "Some of these results are doubtful; see the notes after them.", "values": {"host_band_gap_eV": 1.52, "stable_charges": [0, -1], "transition_levels": [{"charges": "0/-1", "above_valence_band_eV": 0.02, "below_conduction_band_eV": 1.51, "kind": "shallow acceptor"}]}, "structure": {"cell": {"a": 9.303, "b": 3.728, "c": 13.83}, "sites": [["Zr", "4c", 0.1622, 0.25, 0.0484], ["Sn", "4c", 0.0445, 0.25, 0.6715], ["S", "4c", 0.0113, 0.25, 0.8921], ["S", "4c", 0.1702, 0.25, 0.4928], ["S", "4c", 0.2719, 0.25, 0.2167]], "relaxed_in": "r²SCAN+rVV10", "starting_structure": "a measured one from the Crystallography Open Database"}, "ground_state": {"method": "r²SCAN+rVV10", "program": "our DFT code", "energy_above_hull_meV_per_atom": 0, "magnetic_order": "none"}, "notes_on_the_results": {"notes": ["Charges from +1 to −1 were calculated, in a supercell of 60 atoms whose images lie 10.0 Å apart. There, at one mean-value k-point, away from Γ, VASP relaxed twelve defect structures with PBEsol, and then, with r²SCAN+rVV10, the best at each charge that the defect held. A relaxation stops, often at its first step in the second functional, once it is predicted to gain under 4 meV more in the first or 8 meV in the second, and that gain is counted. One that runs out of steps may have up to 50 meV left. The size correction (after Kumagai and Oba) uses a static permittivity of 16 to 31 by axis. Of three sites it is on the one that is lowest at a charge of −1, by 0.60 and 0.92 eV in PBEsol. Its other charges were started only there, and on another site its levels may differ.", "VASP then ran HSE06 on two of the defect's structures and on the perfect cell, with the atoms held. Those are the states that were stable in r²SCAN or might become so, and the hybrid hasn't tested any other charge. The valence-band top is the perfect cell's highest level, moved by r²SCAN's step from its k-point to the true top, and the gap of 1.5 eV is HSE06's by our DFT code. These values leave out spin–orbit coupling, which hardly changes the ground state's gap.", "As the Fermi level rises through the gap, the defect's charge goes from 0 to −1. (0/−1) is shallow: no deeper state of its hole was found, and a hydrogen-like model with a calculated band mass of 0.68 free-electron masses binds it by roughly 0.019 eV. No positive state was found to be stable in the gap.", "Counting from the valence-band top, the study from r²SCAN+rVV10's energies, in the same gap, has (0/−1) shallow, about 0.019 eV from the valence-band top by a hydrogen-like model.", "At a charge of −1, it has 3 Zr at 2.06 Å, where S had 3 Zr at 2.59 Å and 1 Sn at 3.07 Å (of which 1 Sn is now 3.92 Å away), and lies 0.7 Å off the site.", "In HSE06 some of the charge is in a band at a charge of 0, so that state is left out.", "These further numbers aren't settled. A state at a charge of 0 isn't counted, since some of the charge is in a band. If it is counted, then by HSE06's own states, at 0 and −1, (0/−1) lies 0.06 eV above the valence-band top. The energy of so spread a hole depends on the cell. At its one k-point, the perfect crystal's highest filled level lies 0.24 eV below the valence-band top, and the hole gains up to 0.09 eV by exchange with itself."], "on_the_method": {"known_error": "Only two deep acceptors' levels were checked, which were 0.06 and 0.13 eV deeper than measured."}}, "run_times": {"this_property": ["Our DFT code, r²SCAN single point, 2 runs (20 atoms): 8 s (20 k-points) and 48 s (84 k-points) on 4 vCPUs.", "Our DFT code, r²SCAN single point with band energies (20 atoms, 20 k-points, bands at 93 k-points): 15 s on 16 vCPUs (AMD EPYC).", "Our DFT code, r²SCAN single point with band energies (20 atoms, 20 k-points, bands at 14 k-points): 28 s on 4 vCPUs (Intel Xeon).", "Our DFT code, HSE06 single point with band energies (20 atoms, 32 k-points, bands at 3 k-points): 2.9 min on 32 vCPUs (AMD EPYC).", "Our DFT code, r²SCAN single point with band energies (20 atoms, 48 k-points, bands at 4 k-points): 16 s on 4 vCPUs (AMD EPYC).", "Our DFT code, r²SCAN DFPT Γ-point phonons, permittivity and Born charges with their ground state (20 atoms, 60 k-points, further k-points of its own for the field's response): 2.4 min on 16 vCPUs (AMD EPYC).", "pydefect, finite-size charge corrections, 13 runs: 2 to 3 s each on 4 vCPUs (AMD EPYC), summing to 29 s.", "Its runs, timed or not, include those on the perfect crystal, and the semilocal search for the defect's structures."]}}